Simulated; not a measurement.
{"formula": "CsHgCl3", "space_group": "P3_2", "property": "refractive index and optical absorption", "method": {"name": "r²SCAN+rVV10 by independent particles, moved to HSE06's gap, without excitons, local fields, phonons or spin–orbit coupling", "program": "dft", "known_error": "In our tests on 54 crystals with direct gaps over 1.2 eV, it missed the refractive index measured below the gap by 3% on average, while Abbe numbers were about a quarter too high, and absorption near the edge was often only half the measured."}, "notes": ["If p, d or f levels of Hg form a band edge, spin–orbit coupling mixes them, which can brighten a weak or forbidden transition, though not one that parity forbids.", "The onsets share the error of HSE06's gap. In our tests on 150 semiconductors to which it gave 1 to 4 eV, HSE06 missed the measured gap by 0.3 eV on average, and was up to about 1 eV too narrow in ionic ones.", "Coordinates of k are in the reciprocal axes of the conventional cell.", "The remaining notes are on the crystal's structure and ground state.", "The gap of a halide in r²SCAN+rVV10 is typically 25 to 35% too narrow, by our tests."], "structure": {"cell": {"a": 13.122, "c": 9.302}, "sites": [["Cs", "3a", 0.1014, 0.2234, 0], ["Cs", "3a", 0.1073, 0.5573, 0.6495], ["Cs", "3a", 0.4371, 0.2155, 0.6407], ["Hg", "3a", 0.1098, 0.5563, 0.1511], ["Hg", "3a", 0.1119, 0.8885, 0.8198], ["Hg", "3a", 0.4463, 0.222, 0.1513], ["Cl", "3a", 0.1019, 0.0446, 0.6923], ["Cl", "3a", 0.1073, 0.3872, 0.318], ["Cl", "3a", 0.1229, 0.7586, 0.9961], ["Cl", "3a", 0.2657, 0.5729, 0.9962], ["Cl", "3a", 0.2842, 0.223, 0.3315], ["Cl", "3a", 0.2976, 0.0809, 0.9913], ["Cl", "3a", 0.4187, 0.3967, 0.9769], ["Cl", "3a", 0.469, 0.0613, 0.3054], ["Cl", "3a", 0.6127, 0.3863, 0.266]], "relaxed_in": "r²SCAN+rVV10", "starting_structure": "a calculated one from the Materials Project"}, "values": {"refractive_index_at_long_wavelengths": 1.9, "electronic_permittivity": 3.61, "refractive_index_at_589_nm": 1.98, "refractive_index_at_589_nm_by_polarisation": {"across c": 1.98, "along c": 1.99}, "birefringence_at_long_wavelengths": 0.002, "birefringence_at_589_nm": 0.003, "abbe_number": null, "onset_of_direct_absorption_at_1_per_μm_eV": 2.75, "onset_above_band_gap_eV": 0.58, "onset_of_direct_absorption_at_10_per_μm_eV": 3.72, "direct_absorption_at_589_nm_per_μm": 0, "efficiency_of_an_ideal_solar_cell_0.5_μm_thick_by_direct_absorption_percent": 6.7}, "measured": ["Measured on CsHgCl3 (phase not stated): refractive index 1.792.", "Measured on CsHgCl3 (orthorhombic): refractive index 1.791 (single crystal, at 589 nm, mean index).", "Measured on CsHgCl3 (orthorhombic): refractive index 1.779 (single crystal, at 671 nm, mean index).", "Measured on CsHgCl3 (phase not stated): refractive index 1.791 (at 589 nm).", "Measured on CsHgCl3 (phase not stated): size of the birefringence 0.002 (at 589 nm)."], "ground_state": {"method": "r²SCAN+rVV10", "program": "dft", "energy_above_hull_meV_per_atom": 0, "magnetic_order": "none"}, "notes_on_the_results": {"notes": ["Every transition is moved up by 0.70 eV, which makes the least direct gap 2.44 eV, as in HSE06. The band gap in HSE06 is 2.17 eV, and without phonons nothing is absorbed between the two.", "The transition across r²SCAN+rVV10's least direct gap, at a point near k = (0, 0, 0.15), is forbidden or nearly so: its Kane energy 2|p|²/m is under 0.01 eV. The first transition at that point whose mean Kane energy is 1 eV or more lies 1.02 eV higher.", "Direct absorption that is under 1 per μm, but can still matter in a thick piece, begins at the least direct gap of 2.44 eV.", "The polarisations' onsets lie close together: their spread, from where one reaches 1 per μm to where all do, is 0.03 eV.", "Up to 9 eV, the mean ε₂, smoothed by 0.1 eV, has a peak of 2.9 at 5.4 eV.", "The mean index rises by 0.0932 from 656 to 486 nm, for an Abbe number of 10.6, which doesn't count, since the crystal absorbs at or near those wavelengths.", "Sunlight (AM1.5G) offers 11.2 mA/cm² above the band gap of 2.17 eV, of which a film 500 nm thick on a mirror, with no reflection at its front, absorbs 4.0 by direct transitions. With only the radiative loss of a perfect absorber with that gap, a film's efficiency would be 6.7%."]}, "run_times": {"this_property": ["HSE06 single point with band energies (45 atoms, 3 k-points, bands at 6 k-points): 2.9 min on 32 vCPUs (AMD EPYC).", "r²SCAN+rVV10 single point with independent-particle optics (45 atoms, 12 k-points, 465 bands, k·p interpolation between the k-points): 69 s on 16 vCPUs (AMD EPYC).", "r²SCAN+rVV10 single point with independent-particle optics (45 atoms, 12 k-points, 1 k-point for the optics, 85 empty bands): 53 s on 16 vCPUs (AMD EPYC).", "Together these used 2.1 vCPU-hours."]}}